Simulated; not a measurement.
{"formula": "Fe3AlC", "space_group": "R-3m", "property": "orbital make-up of the electronic states", "method": {"name": "r²SCAN, with Löwdin's projections of the states", "program": "our DFT code", "known_error": "In our tests on 61 crystals, our DFT code and VASP agreed within 0.05 eV on a centre and 1 point on a share nine times in ten, but another choice of orbitals often changes a share by 10 to 60% of itself, and typically moves a centre by 0.1 eV, or by 0.3 for an early metal's d and 0.7 for a metal's p."}, "notes": ["Our DFT code projects the states on free atoms' orbitals, made orthogonal by Löwdin's method, and our own script averages over energy, so counts and shares are approximate.", "A shell's centre is the mean energy of the middle 80% of its filled states, over all its element's atoms, and its marks are the means around their 10% and 90% points. Its count includes its share of the bonds, so a formally empty shell has one too.", "Energies are from the Fermi level, and states are counted down to −12 eV, or −17 for Al 3p and C 2p. A shell may have gaps between its marks, so its centre is a mean and needn't be a level. Weight in a distant band can pull a mark far out, and the centre too.", "Densities of states are of both spins, and are converged to about 5%, except beside narrow peaks and in dips. Those at the Fermi level are averaged over about 0.1 eV, so beside a steep edge they take in its tail.", "The rest of the states lies in shells that aren't named, such as most elements' outer s, or in no orbital, as between the atoms. Most metals' empty p shells aren't projected on, so their neighbours' counts and shares take in part of that weight.", "The remaining notes are on the crystal's structure and ground state.", "r²SCAN puts the magnetic metals Cr, Fe and Co too low in energy beside many of their compounds, so one that has been made can seem unstable, most of all where that element is among its competing phases.", "r²SCAN can give a metal moments that are too large, or that the real one lacks, and can choose the wrong order."], "values": {"filled_shells": {"Fe 3d": {"electrons_per_atom": 6.7, "centre_eV": -2.81, "lower_mark_eV": -5.4, "upper_mark_eV": -0.8}, "Al 3p": {"electrons_per_atom": 2.5, "centre_eV": -3.73, "lower_mark_eV": -7.3, "upper_mark_eV": -1.2}, "C 2p": {"electrons_per_atom": 3.5, "centre_eV": -5.6, "lower_mark_eV": -7.7, "upper_mark_eV": -2.5}}, "states_at_the_fermi_level_per_eV_per_atom": 0.64, "mean_states_per_eV_per_atom_in_ranges_from_the_fermi_level": {"−1.5 to 0 eV": 0.74, "−0.3 to 0 eV": 0.58, "0 to 0.3 eV": 0.58, "0 to 1.5 eV": 0.63}, "shares_at_the_fermi_level_percent": {"Fe 3d": 90, "Al 3p": 3, "C 2p": 2, "the rest": 6}, "states_at_the_fermi_level_per_eV_per_atom_of_its_element": {"Fe 3d": 0.96, "Al 3p": 0.08, "C 2p": 0.066}}, "structure": {"cell": {"a": 5.304, "c": 6.837}, "sites": [["Fe", "9d", 0.5, 0, 0.5], ["Al", "3b", 0, 0, 0.5], ["C", "3a", 0, 0, 0]], "relaxed_in": "r²SCAN", "starting_structure": "a calculated one from the Materials Project"}, "ground_state": {"method": "r²SCAN", "program": "our DFT code", "energy_above_hull_meV_per_atom": 114, "magnetic_order": "antiferromagnetic"}, "notes_on_the_results": {"notes": ["Within 1.5 eV of the Fermi level the density of states, per eV and atom and averaged over about 0.1 eV, is highest (1.28) at the upper end of that range. Within 1.5 eV of the Fermi level it is lowest (0.34) at −0.40 eV.", "The remaining notes are on the crystal's structure and ground state.", "The crystal's relaxation began in space group Pm-3m with 5 atoms in the primitive cell, and didn't keep that symmetry."]}, "run_times": {"this_property": ["Our DFT code, r²SCAN single point with density of states (10 atoms, 8×8×8 k-mesh, 15×15×15 k-mesh for the density of states, spin-polarised): 22 s on 16 vCPUs (AMD EPYC)."]}}